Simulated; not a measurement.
{"formula": "AlPO4", "space_group": "I-4", "property": "lattice thermal conductivity", "of": {"temperature_K": 300}, "method": {"name": "the phonons' Boltzmann equation with three-phonon, four-phonon and isotope scattering, and wave-like tunnelling between branches, on forces from r²SCAN", "program": "The DFT code, and phono3py 4.13, with our own scripts for the force constants, the four-phonon rates and the isotopes' scattering", "known_error": "In our test of r²SCAN near 300 K on 44 crystals that are bonded in three dimensions, it lay typically 13% above single crystals' measured values and 50% above polycrystals', and one in ten was off by a factor of 2. Our first tests had four-phonon rates from the quartic constants alone. With this record's method, on r²SCAN's or r²SCAN+rVV10's forces from the DFT code, 68 crystals' conductivities near 300 K lay a median of 12% above their measured values, and missed them by a factor of 1.3 on average. Most of those have no molecular ion."}, "notes": ["The crystal is taken as perfectly ordered, and any mixing of its elements on one kind of site, as in a solid solution, would usually lower the conductivity, and greatly if their masses differ widely.", "The conductivity is a mean over directions, for the perfect lattice as it is at 0 K, whether or not that survives to this temperature.", "The force constants were fitted to the forces in 244 randomly displaced supercells, with Born charges found by perturbation theory with r²SCAN.", "The strongest bonds set the cubic forces' share, which says little of a loosely held atom.", "The carriers' medians are weighted by the heat that each mode carries, and that of the free path needn't be the product of the other two. These medians follow whichever modes still carry the heat, so more scattering can raise them.", "Branches are counted from the lowest at each wavevector.", "The phonons' mesh has 2,178 wavevectors, and a listed mode's share of the heat is that of all its equivalent wavevectors together. The modes nearest Γ also stand for the longer waves that the mesh misses, so their shares, and those of the lowest frequencies, depend on the mesh.", "Tunnelling between branches is in the conductivity, and is left out of the shares of the heat and of the medians.", "Wavevectors q are in the reciprocal axes of the conventional cell.", "The remaining notes are on the crystal's structure and ground state.", "A real form can lie above another if it is made at high pressure or temperature. DFT can also misrank two forms, as r²SCAN puts rutile above anatase, and hcp Co above bcc.", "The gap in r²SCAN is typically 20 to 30% too narrow, by our tests."], "caution": "The crystal's structure or ground state is in some doubt; see the notes after the results.", "values": {"conductivity_W_per_m_K": 9.3, "conductivity_by_axis_W_per_m_K": {"a": 10, "b": 10, "c": 7.2}, "isotopically_pure_conductivity_W_per_m_K": 9.3, "conductivity_in_100_nm_grains_W_per_m_K": 7.7, "conductivity_by_axis_within_one_100_nm_grain_W_per_m_K": {"a": 8.6, "b": 8.6, "c": 6.0}, "frequency_below_which_heat_is_carried_in_100_nm_grains_cm-1": {"50%": 95, "90%": 209}, "percent_of_heat_by_the_lowest_three_branches_in_100_nm_grains": 85, "lattice_thermal_diffusivity_mm2_per_s": 5.8, "isochoric_heat_capacity_MJ_per_m3_K": 1.62, "heat_carriers": {"median_free_path_nm": null, "median_speed_km_per_s": 4.7, "median_lifetime_ps": null, "percent_of_heat_capacity_that_carries_half_the_heat": null}, "frequency_below_which_heat_is_carried_cm-1": {"50%": 87, "90%": 198}, "percent_of_heat_by_frequency_cm-1": {"0 to 50": 17, "50 to 100": 43, "100 to 150": 21, "150 to 200": 10, "200 to 250": 4, "250 to 300": 1, "over 300": 5}, "percent_of_heat_by_branch": {"1": 26, "2": 35, "3": 26, "4": 4, "5": 3, "6": 1, "7 to 18": 5}, "modes_that_carry_the_most_heat": [{"branch": 3, "at": "q = (1/11, 0, 0)", "equivalent_wavevectors": 4, "frequency_cm-1": 35, "speed_km_per_s": 5.6, "lifetime_ps": null, "percent_of_heat": null}, {"branch": 2, "at": "q = (1/11, 0, 1/9)", "equivalent_wavevectors": 8, "frequency_cm-1": 26, "speed_km_per_s": 3.7, "lifetime_ps": null, "percent_of_heat": null}, {"branch": 3, "at": "q = (1/11, 0, 1/9)", "equivalent_wavevectors": 8, "frequency_cm-1": 42, "speed_km_per_s": 5.7, "lifetime_ps": null, "percent_of_heat": null}, {"branch": 3, "at": "q = (0, 0, 1/9)", "equivalent_wavevectors": 2, "frequency_cm-1": 28, "speed_km_per_s": 5.5, "lifetime_ps": null, "percent_of_heat": null}, {"branch": 2, "at": "q = (1/11, 1/11, 0)", "equivalent_wavevectors": 4, "frequency_cm-1": 35, "speed_km_per_s": 4.9, "lifetime_ps": null, "percent_of_heat": null}, {"branch": 3, "at": "q = (1/11, 1/11, 0)", "equivalent_wavevectors": 4, "frequency_cm-1": 39, "speed_km_per_s": 4.8, "lifetime_ps": null, "percent_of_heat": null}, {"branch": 2, "at": "q = (1/11, 0, 0)", "equivalent_wavevectors": 4, "frequency_cm-1": 18, "speed_km_per_s": 3.3, "lifetime_ps": null, "percent_of_heat": null}, {"branch": 2, "at": "q = (1/11, 0, 2/9)", "equivalent_wavevectors": 8, "frequency_cm-1": 43, "speed_km_per_s": 4.1, "lifetime_ps": null, "percent_of_heat": null}], "heat_capacity_weighted_anharmonic_linewidth_percent_of_frequency": 2.2, "cubic_forces_at_classical_thermal_displacements_percent_of_harmonic": 13, "four_phonon_percent_of_heat_carrying_phonons_scattering": 12, "tunnelling_percent_of_conductivity": 3}, "structure": {"cell": {"a": 5.003, "c": 7.388}, "sites": [["Al", "2a", 0, 0, 0], ["P", "2c", 0, 0.5, 0.25], ["O", "8g", 0.0995, 0.2696, 0.1323]], "relaxed_in": "r²SCAN", "starting_structure": "a calculated one from the Materials Project"}, "ground_state": {"method": "r²SCAN", "program": "dft", "energy_above_hull_meV_per_atom": 7, "magnetic_order": "none"}, "notes_on_the_results": {"notes": ["The isotopes' scattering is by Tamura's formula, with each atom's density of modes from our own sum over 55,555 wavevectors, in place of phono3py's widths.", "The four-phonon rates are our own sum of the golden rule. Beside the quartic constants, their amplitude has the cubic ones in second order, which cancel much of the quartic term where stiff bonds swing.", "Resonances, which the three-phonon rates already count, are subtracted from the four-phonon ones, and a rate that then falls below zero is set to zero.", "In a piezoelectric crystal single modes' lifetimes are sensitive to the dynamical quadrupoles, which are left out. So the listed modes have no lifetimes or shares of the heat, and only the speed is given for the carriers.", "The conductivity would be 16% higher without four-phonon scattering, and 7% lower in the relaxation-time approximation.", "Our own correction for the longest sound waves, which phono3py's mesh samples poorly, gives 4% of the conductivity.", "The grains' walls are taken to scatter every phonon. The conductivity in grains includes 0.25 W/(m K) of tunnelling, which was calculated again with the walls' scattering added to the modes' widths. The values by axis within one grain include tunnelling.", "By the fitted force constants, the lowest optical mode at Γ is 127 cm⁻¹, with 98% of its kinetic energy on O; and the lowest mode of the waves that double the cell, at the zone-boundary point q = (0, 0, 1), is 35 cm⁻¹, with 77% of its kinetic energy on O, 12% on P and 11% on Al. Under 40 cm⁻¹ the fit can be off by tens of cm⁻¹, and can hide a weak instability. A mode can be low because its atoms are heavy, so these shares needn't show which atom is held most loosely.", "A separate calculation of its harmonic spectrum, by frozen waves, found no imaginary mode at its own wavevectors.", "The remaining notes are on the crystal's structure and ground state.", "The crystal lies 7 meV per atom above another structure of this formula, a measured one (COD 9010367) in space group P3_121."]}, "run_times": {"this_property": ["Drawing of randomly displaced supercells: 2 s on 4 vCPUs (AMD EPYC).", "r²SCAN single point, 248 runs: from 4 s (18 atoms, 9 k-points) to 14 s (30 atoms, 12 k-points) on 4 vCPUs (AMD EPYC), summing to 35 min.", "r²SCAN DFPT permittivity and Born charges with their ground state (6 atoms, 5×5×5 k-mesh, further k-points of its own for the field's response): 6 s on 4 vCPUs (Intel Xeon 6975P-C).", "phono3py and our own script, phonon Boltzmann transport with three-phonon scattering and randomly sampled four-phonon processes, after a fit of force constants to given forces (6 atoms, 2,178 three-phonon q-points): 14 min on 16 vCPUs (AMD EPYC).", "Together these used 6.0 vCPU-hours."]}}